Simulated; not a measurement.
{"formula": "Rb(H2SeO3)(HSeO3)", "space_group": "P2_12_12_1", "property": "the band gap in LAK, TASK, mTASK or HLE17, semilocal stand-ins for a hybrid", "method": {"name": "a meta-GGA made for gaps, starting from the crystal as relaxed in r²SCAN", "program": "VASP 6.6.1", "settings": {"functional": "mTASK"}, "run_in": "mTASK", "in_general": "Each meta-GGA is self-consistent on the ground state's structure and magnetic order, without spin–orbit coupling. Against measured gaps, our mean signed errors for s–p semiconductors and for insulators over 4.5 eV were: TASK +0.1 and −0.5 eV, mTASK +0.4 and +0.5, LAK −0.2 and −2.4, HLE17 −0.3 and −1.7, and r²SCAN −0.6 and −2.5. All were low for oxides with empty d shells, and TASK averaged −0.7 in oxides and fluorides. VASP gives the levels, and our own scripts find the band edges. Any check in GPAW calls Libxc through a wrapper of our own for LAK and HLE17, and makes some of its PAW files afresh."}, "structure": {"cell": {"a": 5.941, "b": 6.268, "c": 17.84}, "sites": [["Rb", "4a", 0.016, 0.0224, 0.3341], ["H", "4a", 0.0269, 0.2485, 0.7174], ["H", "4a", 0.1502, 0.0416, 0.1375], ["H", "4a", 0.2275, 0.7041, 0.5158], ["Se", "4a", 0.0215, 0.9171, 0.9945], ["Se", "4a", 0.0378, 0.4476, 0.8557], ["O", "4a", 0.0276, 0.4461, 0.4129], ["O", "4a", 0.055, 0.72, 0.8311], ["O", "4a", 0.1742, 0.3234, 0.7879], ["O", "4a", 0.2053, 0.5654, 0.5444], ["O", "4a", 0.2389, 0.9025, 0.6773], ["O", "4a", 0.2437, 0.0721, 0.9769]], "relaxed_in": "r²SCAN", "starting_structure": "a measured one from the Crystallography Open Database"}, "values": {"band_gap_in_mTASK_in_eV": 5.57, "excess_of_the_least_direct_gap_over_the_band_gap_in_mTASK_in_eV": 0.03}, "notes_on_the_results": {"notes": ["Band gap in mTASK, by VASP, on the structure that r²SCAN gave: 5.57 eV, indirect, from the zone-boundary point k = (0, 0.5, 0) to a point near k = (0.33, 0, 0). The least direct gap is 5.61 eV, at a point near k = (0, 0.4, 0). Here k is in the reciprocal axes of the conventional cell.", "Band gap in r²SCAN itself, by our DFT code in the ground state: 4.62 eV, indirect, from the zone-boundary point k = (0, 0.5, 0) to Γ."]}, "run_times": {"this_calculation": ["VASP, mTASK ground state and band-edge search (48 atoms, 18 k-points): 28 min on 16 vCPUs (AMD EPYC)."]}}